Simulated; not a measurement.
{"formula": "Y3MoC3", "space_group": "Cmcm", "property": "electric field gradients and quadrupole couplings", "method": {"name": "r²SCAN", "program": "dft", "known_error": "In our tests on 74 crystals, none a known magnet or with a U, 83 quadrupole couplings lay typically 10% from the measured ones, but small ones can be far off, and in four salts with nearly degenerate d orbitals Fe's Mössbauer splittings were mostly 1.6 to 3 times too large."}, "notes": ["The gradients are for atoms at rest. Vzz is the tensor's principal value of largest size. A coupling is the size of eQVzz/h, for the isotope's tabulated quadrupole moment Q (Stone, IAEA, INDC(NDS)-0833, 2021). A site's number counts its element's sites in the structure's order.", "The gradients are those of the magnetic state, whose order, uneven filling of the orbitals or slight distortion can give a site a gradient or an asymmetry that the structure's symmetry forbids. Where it makes a site's atoms differ, the largest is given. An NQR line leaves out the hyperfine field of that order, which would split it."], "caution": "Some of these results are doubtful; see the notes after them.", "structure": {"cell": {"a": 8.82, "b": 10.583, "c": 5.161}, "sites": [["Y", "4c", 0, 0.1105, 0.25], ["Y", "8g", 0.2157, 0.3838, 0.25], ["Mo", "4c", 0, 0.6917, 0.25], ["C", "4c", 0, 0.8757, 0.25], ["C", "8g", 0.2056, 0.6198, 0.25]], "relaxed_in": "r²SCAN", "starting_structure": "a calculated one from the Alexandria database"}, "values": {"sites": {"Y1": {"Vzz_1e21_V_per_m2": 3.89, "asymmetry": 0.24}, "Y2": {"Vzz_1e21_V_per_m2": -5.17, "asymmetry": 0.74}, "Mo": {"Vzz_1e21_V_per_m2": 20.7, "asymmetry": 0.81, "Vzz_axis": "along c", "isotope": "95Mo", "quadrupole_coupling_size_MHz": 11.0, "highest_NQR_line_MHz": 3.0}, "C1": {"Vzz_1e21_V_per_m2": 2.36, "asymmetry": 0.73}, "C2": {"Vzz_1e21_V_per_m2": -2.22, "asymmetry": 0.28}}}, "ground_state": {"method": "r²SCAN", "program": "dft", "energy_above_hull_meV_per_atom": 0, "magnetic_order": "ferromagnetic", "kind_of_order_is_decided_in_this_method": false}, "notes_on_the_results": {"notes": ["By Löwdin's projections, Mo's d orbitals hold 4.96 electrons, and dxy + dx²−y² − (dxz + dyz)/2 − dz² is −0.21, with z along the axis of Vzz. These counts move charge from anions to cations, so they compare only between sites with like neighbours, and to about 0.03 electron. A positive imbalance makes Vzz more positive, but uneven p orbitals, which aren't counted, often outweigh it.", "At Y1, Y2, C1 and C2, a coarser mesh of k-points may change the gradient by up to a quarter, or by 0.04 × 10²¹ V/m² where it is small.", "Where the asymmetry is near 1, Vzz's sign and axis say little.", "The remaining notes are on the crystal's structure and ground state.", "The magnetic order is undecided, since a rougher run with opposed spins, which are slight within the atomic spheres, ended near or below parallel spins and wasn't followed up. DFT often gives a metal weak moments that the real one lacks, so this one's may not be real."]}, "run_times": {"this_property": ["r²SCAN single point with electric field gradients, 2 runs (14 atoms, spin-polarised): 31 s (360 k-points) and 50 s (768 k-points) on 16 vCPUs (AMD EPYC).", "r²SCAN single point (14 atoms, 360 k-points, spin-polarised): 38 s on 16 vCPUs (AMD EPYC).", "Together these used 32 vCPU-minutes."]}}